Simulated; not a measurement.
{"formula": "Dy2O3", "space_group": "C2/m", "property": "point defect", "of": {"defect": "Mg on Dy's site", "site": ["Dy", "4i", 0.4669, 0, 0.1869]}, "method": {"name": "r²SCAN supercell at one k-point, searched from several starting structures in PBEsol, corrected for its size, and set against HSE06's band edges", "program": "VASP 6.6.1, with our DFT code for the band edges and the permittivity, and pydefect 0.10.1 for the correction", "known_error": "Twenty-four acceptors' levels were 0.26 eV from measured ones on average, and mostly too deep, and localised holes were up to 0.8 eV too deep; formation energies were 0.5 eV off for Schottky and Frenkel pairs, nearly all in halides, and a like calculation of neutral oxygen vacancies was 0.8 eV off."}, "notes": ["Aligned by the mean electrostatic potential, HSE06's valence-band top lies 0.72 eV below r²SCAN's, and its conduction-band bottom 0.26 eV above r²SCAN's, whose gap is 4.58 eV with the supercell's settings. The 4f electrons of Dy are held in the core, so any band edge, level or trapping that they would bring is left out. Unless it is said below, a deep level stays put while those edges move, so its depth changes by that edge's shift.", "This Mg has no valence electron left to give once the defect's charge is −1, so at +1 the further holes are on the host's atoms, some of which may have formed a new bond. Only the nearest neighbours are listed, so longer bonds may be left out. HSE06 often makes so wide a gap too narrow, by a few tenths of an eV or, in the widest, by over 2 eV, so levels may lie further from one edge or both than is given, and one just inside the true gap may be missed. The edges' error also passes into the formation energies of charged states, and of those with a shallow or localised carrier.", "The remaining notes are on the crystal's structure and ground state.", "Dy is calculated as trivalent, with its 4f electrons held in the core, so their moment and levels are left out. Its PAW file is pslibrary's, regenerated with an added f projector that was set by agreement with VASP.", "The gap in r²SCAN is usually too narrow, but the 4f levels that are left out, above all Pr's and Tb's, can really lie inside a wide gap, and make the real one narrower still."], "caution": "Some of these results are doubtful; see the notes after them.", "values": {"host_band_gap_eV": 5.56, "stable_charges": [1, 0, -1], "transition_levels": [{"charges": "+1/0", "above_valence_band_eV": null, "below_conduction_band_eV": null}, {"charges": "0/-1", "above_valence_band_eV": 0.96, "below_conduction_band_eV": 4.6, "kind": "hole localised at the defect"}], "formation_energy_with_fermi_level_at_valence_band_top_eV": {"+1": 1.74, "0": 1.76, "-1": 2.72}, "formation_energy_with_fermi_level_in_mid_gap_eV": -0.06, "growth_for_these_energies": {"favours_the_defect": "most", "chemical_potentials_from_elements_at_0_K_eV": {"Mg": -4.85, "Dy": -8.06}, "in_equilibrium_with": ["O₂ gas at 1000 K and 1 bar", "solid MgO from the Materials Project"]}, "unpaired_electrons_outside_4f_shells": {"+1": 0, "0": 1, "-1": 0}, "capture_of_a_carrier": {"charge_before": 0, "captures": "electron", "zero_phonon_line_eV": 4.6, "relaxation_energy_eV": 1.08, "mean_phonon_energy_meV": 50, "huang_rhys_factor": 21.7, "classical_barrier_to_nonradiative_capture_eV": 2.89, "emission_peak_if_radiative_eV": 3.53, "emission_width_at_300_K_eV": 0.63}}, "structure": {"cell": {"a": 13.91, "b": 3.486, "c": 8.596, "beta": 100.07}, "sites": [["Dy", "4i", 0.135, 0, 0.487], ["Dy", "4i", 0.1907, 0, 0.1373], ["Dy", "4i", 0.4669, 0, 0.1869], ["O", "2a", 0, 0, 0], ["O", "4i", 0.0287, 0, 0.6564], ["O", "4i", 0.2941, 0, 0.3764], ["O", "4i", 0.3251, 0, 0.0299], ["O", "4i", 0.3721, 0, 0.7175]], "relaxed_in": "r²SCAN", "starting_structure": "a calculated one from the Open Quantum Materials Database"}, "ground_state": {"method": "r²SCAN", "program": "our DFT code", "energy_above_hull_meV_per_atom": 27, "magnetic_order_without_4f_moments": "none"}, "notes_on_the_results": {"notes": ["Charges from +3 to −1 were calculated, in a supercell of 75 atoms whose images lie 10.2 Å apart. There, at one mean-value k-point, away from Γ, VASP relaxed 15 defect structures with PBEsol, and then, with r²SCAN, the best at each charge that the defect held. A relaxation stops, often at its first step in the second functional, once it is predicted to gain under 4 meV more in the first or 8 meV in the second, and that gain is counted. One that runs out of steps may have up to 50 meV left. The size correction (after Kumagai and Oba) uses a static permittivity of 18 to 28 by axis. Of three sites it is on the one that is lowest at a charge of −1, by 0.42 and 0.49 eV in PBEsol. Its other charges were started only there, and on another site its levels may differ.", "The level (+1/0) isn't settled, since if the localised hole comes out too deep, it comes out too near the valence band. The crossing (+1/−1) doesn't depend on that, and lies 0.49 eV above the valence-band top. At the level (0/−1) the hole is localised on a single O (one with 4 Dy and 1 Mg neighbours). Its energy is taken from the orbital that it empties, in the distorted cell with that orbital filled, since r²SCAN would spread it out, and moves with the valence-band top from r²SCAN to HSE06.", "At a charge of −1, it has 4 O at 2.05 to 2.10 Å, where Dy had 6 O at 2.19 to 2.47 Å (of which 2 O are now 2.69 Å away). At a charge of +1, it has 6 O at 2.04 to 2.60 Å, where Dy had 6 O at 2.19 to 2.47 Å, and lies 0.3 Å off the site, and one O atom has moved 1.0 Å towards the defect's site. At a charge of 0 the defect has the localised hole. 65% of its orbital is on one O, with 6% on another O nearby. The first O's bond to Mg, of 2.10 Å, lengthens by 0.27 Å, and its 4 bonds to Dy, of 2.39 to 2.47 Å, change by between −0.03 and +0.10 Å.", "At a charge of 0 the defect can capture an electron from the conduction-band bottom, which frees 4.60 eV. The atoms then move, by 2.8 amu^½ Å in mass-weighted distance, and give 1.08 eV to phonons, so the emission peaks at 3.53 eV. Of that relaxation, 0.36 eV is the correction for the cell's size, mostly for the ions' polarisation beyond it. The motion and its forces are only those within the cell. By the forces that set off that motion, the phonons' mean energy is 50 meV, and so the Huang–Rhys factor is 22. That makes the band 0.54 eV wide at half its height in the cold, and 0.63 eV at 300 K. The two states' parabolas cross 2.9 eV up, which is the classical barrier to capture without light. Any error in HSE06's gap passes into these energies. Stiff modes rule the phonons' mean energy, so the Huang–Rhys factor is a lower bound. In our tests in GaN, this method's emission peaks were 0.15 to 0.9 eV too low.", "By this method a hole also traps itself in the perfect crystal, by 0.50 eV, so no more than the rest of its depth binds it to the defect.", "These numbers aren't settled, and are only for information. Counted from the valence-band top, the runs put the level (+1/0) at 0.03 eV.", "O₂ is taken as no richer than at 1000 K and 1 bar, and all else is at 0 K. With the Fermi level less than 2.84 eV below the conduction-band bottom its energy is below zero, so it would form until it had pushed the Fermi level back.", "The remaining notes are on the crystal's structure and ground state.", "The crystal lies 27 meV per atom above another structure of this formula, one from the Materials Project in space group Ia-3."]}, "run_times": {"this_property": ["Our DFT code, r²SCAN single point (15 atoms, 60 k-points): 9 s on 4 vCPUs (AMD EPYC).", "Our DFT code, HSE06 single point with band energies (15 atoms, 36 k-points, bands at 4 k-points): 94 s on 16 vCPUs (AMD EPYC).", "Our DFT code, r²SCAN single point with band energies (15 atoms, 108 k-points, bands at 4 k-points): 11 s on 4 vCPUs (AMD EPYC).", "Our DFT code, r²SCAN DFPT Γ-point phonons, permittivity and Born charges with their ground state (15 atoms, 60 k-points, 80-point k-mesh for the field's response in a reduced basis, 192-point k-mesh for the sum of the electric susceptibility): 12 min on 16 vCPUs (Intel Xeon).", "pydefect, finite-size charge corrections, 25 runs: 2 to 4 s each on 4 vCPUs (AMD EPYC), summing to 71 s.", "Its runs, timed or not, include those on the perfect crystal, and any on an element, but not those behind its hull of competing phases."]}}